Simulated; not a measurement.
{"formula": "Ba6Sc2Al4O15", "space_group": "P2/c", "property": "spin–orbit splittings at the band edges", "method": {"name": "r²SCAN with spin–orbit coupling", "program": "dft", "known_error": "In our tests on 11 semiconductors with no atom heavier than tellurium, r²SCAN's split-off energies were typically 5% under the measured ones (in Carrier and Wei, arXiv:cond-mat/0403409), while its gaps are usually too narrow, and its spin splittings have had only one test against measurement (Sakano et al., arXiv:1205.3005)."}, "notes": ["The bands, and so the gap, were made self-consistent with spin–orbit coupling, with no atom moved.", "The crystal has an inversion, which with time reversal keeps every level twofold, so no band's spins are split.", "Coordinates of k are in the reciprocal axes of the conventional cell.", "The remaining notes are on the crystal's structure and ground state.", "The gap in r²SCAN is typically 20 to 30% too narrow, by our tests."], "structure": {"cell": {"a": 7.756, "b": 5.769, "c": 18.067, "beta": 92.02}, "sites": [["Ba", "2e", 0, 0.2347, 0.25], ["Ba", "2f", 0.5, 0.1926, 0.25], ["Ba", "4g", 0.0276, 0.2475, 0.5884], ["Ba", "4g", 0.4987, 0.2533, 0.5806], ["Sc", "4g", 0.2515, 0.2496, 0.4114], ["Al", "4g", 0.2226, 0.2581, 0.7715], ["Al", "4g", 0.2492, 0.2485, 0.0535], ["O", "2e", 0, 0.7205, 0.25], ["O", "4g", 0.0563, 0.2597, 0.1037], ["O", "4g", 0.2366, 0.0038, 0.4965], ["O", "4g", 0.238, 0.4933, 0.9923], ["O", "4g", 0.2444, 0.023, 0.8347], ["O", "4g", 0.2658, 0.4843, 0.3213], ["O", "4g", 0.3174, 0.1839, 0.6902], ["O", "4g", 0.4674, 0.251, 0.0889]], "relaxed_in": "r²SCAN", "starting_structure": "a guess, made by putting other elements into another crystal's structure, and relaxing or resizing it with learned potentials"}, "values": {"r²SCAN_gap_without_the_coupling_eV": 4.37, "r²SCAN_gap_with_the_coupling_eV": 4.38, "valence_top_at": "near k = (0, 0.17, 0)", "conduction_bottom_at": "Γ", "valence_spin_splitting_meV": 0, "valence_spin_splitting_coefficient_α_eV_Å": 0, "conduction_spin_splitting_meV": 0, "conduction_spin_splitting_coefficient_α_eV_Å": 0}, "ground_state": {"method": "r²SCAN", "program": "dft", "energy_above_hull_meV_per_atom": 0, "magnetic_order": "none"}, "notes_on_the_results": {"notes": ["Without the coupling, neither edge is a threefold level that lies clear of the other bands, so no split-off energy is given."]}, "run_times": {"this_property": ["r²SCAN+SOC single point with band energies (54 atoms, 12 k-points, with a search for the band edges over many further k-points): 74 s on 16 vCPUs (AMD EPYC)."]}}